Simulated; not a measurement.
{"reaction": "InH2(SMe) → InH2 + SMe", "what": "Loss of SMe from dihydrido(methanethiolato)indium as a radical, in the gas", "ligands": {"SMe": "methanethiolato"}, "about": "Each species is calculated as one uncharged molecule in vacuum, in its lowest form found, whatever its form in a real solid, liquid or vapour. Molecules are chosen to fill series, and some have never been made.", "series": ["Loss of SMe from MH2(SMe) as a radical, in the gas", "Loss of X from InH2X as a radical, in the gas", "Loss of SMe from In(SMe)Z2 as a radical, in the gas"], "method": {"program": "The DFT code, in Gaussian basis sets, with all electrons and scalar relativity (X2C).", "structures": "Shapes, conformers and spins were searched with the learned potential OrbMol-v2. The lowest few of each spin were then relaxed in PBE0-D3(BJ), which also gave the harmonic vibrations. That used x2c-TZVPPall on C and H, and the energies' basis on other atoms.", "energies": "Single points on those structures, each with a search for lower electronic states, in x2c-TZVPPall (quadruple zeta from K on) with added diffuse functions, and with no counterpoise correction. Open shells are unrestricted, and so is a singlet where that lowers it. Each species has the spin that is lowest in ωB97M-V, which is the main method. ωB97M(2) is a double hybrid.", "CCSD(T)": "On restricted Hartree–Fock orbitals, in x2c-TZVPPall, plus MP2's change on going to x2c-QZVPPall with added diffuse functions. Hf to Hg instead have cc-pwCVTZ-PP and cc-pwCVQZ-PP, with core potentials. The valence is correlated, with any shells just under it, and the rest is frozen. It isn't extrapolated to a complete basis.", "thermal_terms": "An ideal gas at 1 bar, of rigid rotors with PBE0-D3(BJ)'s unscaled harmonic vibrations. The entropy of modes under about 100 cm⁻¹ is damped by Grimme's formula. Only one conformer counts, so entropies and free energies of floppy molecules are rough. All the methods share these terms, and the spin–orbit shift.", "charges_and_bond_orders": "Intrinsic charges and spin populations come from the DFT code's own form of intrinsic atomic orbitals, and bond orders are Wiberg–Mayer indices in similar orbitals.", "spin_orbit_coupling": "Its shift is that of self-consistent two-component PBE0, in a triple-zeta basis with spin–orbit core potentials on heavy atoms. A light degenerate radical has its first-order lowering instead, and a free F, Cl or Br atom has its hydride's shift plus that lowering (an atom's from the DFT code's built-in PBE atom)."}, "check_against_measurements": "This reaction counts as unchecked, as the check had too few cases like it. On 36 measured main-group bond enthalpies (nearly all to H, halogens or alkyls, and none of them to Ga or In), ωB97M-V is off by a mean of 10 kJ/mol (3.1%), and passes the marks that were set beforehand.", "check_of_the_search": "Of 139 random reactions that were searched again, with 2.5 times the effort and other random starts, 0 of 263 species and 2 of 32 saddles came out over 4 kJ/mol lower. The largest fall in a barrier was 41 kJ/mol (13%). The reaction enthalpies moved by a mean of 0.1 kJ/mol (0.04%). That leaves out 1 whose repeat hadn't ended.", "products_less_reactants": {"enthalpy_at_298_K_kJ_per_mol": {"ωB97M-V": 303.7, "PBE0-D3(BJ)": 297.5, "r²SCAN-D4": 292.6, "ωB97M(2)": 306.5, "CCSD(T)": 303.7}, "agreement": "The 5 values agree on its sign. They span 14 kJ/mol, or 5% of ωB97M-V's.", "its_parts_kJ_per_mol": {"ωB97M-V electronic energy": 319.0, "spin–orbit shift": -2.3, "PBE0-D3(BJ) zero-point energy": -16.2, "heating to 298 K": 3.2}, "PBE0-D3(BJ)_entropy_at_298_K_J_per_mol_K": 146, "ωB97M-V_Gibbs_energy_at_1_bar_kJ_per_mol": {"298 K": 260, "500 K": 230, "700 K": 200}, "D3(BJ)_dispersion's_part_of_PBE0's_value_kJ_per_mol": 6.6}, "the_broken_bond_in_PBE0-D3(BJ)": {"ligand": "SMe", "distances_Å": {"In–S": 2.377}, "bond_order": 1.11, "relaxed_force_constant_N_per_m": 186, "ligand's_intrinsic_charge_e": -0.24, "ligand's_Bader_charge_e": -0.46, "electronic_energy_to_part_the_unrelaxed_fragments_kJ_per_mol": 317, "their_relaxation_afterwards_kJ_per_mol": {"the rest": -4, "the ligand": -2}}, "ceilings_on_the_rate": {"method": "A rough ceiling, as no path was searched: the equilibrium constant, times the rate at which the two products would rejoin if every collision of hard spheres 5 Å across did so, and at most kT/h. A barrier to rejoining, a change of spin or the need to line up makes the real rate lower, perhaps by powers of ten. It's the forward rate alone, in the high-pressure limit, so a small molecule at a reactor's pressure can be far slower, and a surface far faster. The rates aren't checked against measurements, and an error of 10 kJ/mol changes one 8-fold at 300 °C. The methods share their entropies, whose error can be tenfold too, and isn't in the spread.", "200 °C": {"log10_of_the_rate_per_s": {"ωB97M-V": -16.0, "PBE0-D3(BJ)": -15.3, "r²SCAN-D4": -14.8, "ωB97M(2)": -16.3, "CCSD(T)": -16.0}, "spread_across_methods_in_powers_of_ten": 1.5, "in_ωB97M-V": {"set_by": "the products' parting", "ΔH_kJ_per_mol": 303, "log10_of_the_prefactor_of_exp(−ΔH/RT)_per_s": 17.4}}, "300 °C": {"log10_of_the_rate_per_s": {"ωB97M-V": -10.2, "PBE0-D3(BJ)": -9.6, "r²SCAN-D4": -9.1, "ωB97M(2)": -10.4, "CCSD(T)": -10.2}, "spread_across_methods_in_powers_of_ten": 1.3, "in_ωB97M-V": {"set_by": "the products' parting", "ΔH_kJ_per_mol": 302, "log10_of_the_prefactor_of_exp(−ΔH/RT)_per_s": 17.4}}, "400 °C": {"log10_of_the_rate_per_s": {"ωB97M-V": -6.1, "PBE0-D3(BJ)": -5.6, "r²SCAN-D4": -5.2, "ωB97M(2)": -6.3, "CCSD(T)": -6.1}, "spread_across_methods_in_powers_of_ten": 1.1, "in_ωB97M-V": {"set_by": "the products' parting", "ΔH_kJ_per_mol": 301, "log10_of_the_prefactor_of_exp(−ΔH/RT)_per_s": 17.3}}}, "species": [{"species": "InH2(SMe)", "name": "dihydrido(methanethiolato)indium", "formula": "CH5InS", "spin": "singlet", "starts_relaxed": {"by the learned potential": 24, "by DFT, until clearly higher": 3}, "in_PBE0-D3(BJ)": {"bonds_to_the_centre": [{"ligand": "H", "count": 2, "distances_Å": {"In–H": 1.712}, "bond_order": 0.93, "relaxed_force_constant_N_per_m": 198, "ligand's_intrinsic_charge_e": -0.16}, {"ligand": "SMe", "count": 1, "distances_Å": {"In–S": 2.377}, "bond_order": 1.11, "relaxed_force_constant_N_per_m": 186, "ligand's_intrinsic_charge_e": -0.24}], "angles_degrees": {"H–In–H": [130], "H–In–S": [114, 116]}, "centre's_charge_e": {"intrinsic": 0.58, "Bader": 1.14}, "dipole_moment_D": 1.51, "highest_filled_level_eV": -6.85, "orbital_gap_eV": 5.25, "zero_point_energy_kJ_per_mol": 133.0, "entropy_at_298_K_J_per_mol_K": 333, "strongest_harmonic_infrared_bands_[cm⁻¹,km/mol]": [[342, 50], [511, 82], [564, 173], [1819, 139], [1851, 204]], "atoms_Å": "In 0.000 0.000 0.000; H -1.239 -1.142 -0.303; H -0.061 1.718 0.015; C 3.163 0.615 0.744; S 2.155 -0.878 0.481; H 3.556 0.602 1.759; H 2.586 1.527 0.598; H 3.994 0.605 0.040"}}, {"species": "InH2", "name": "indium dihydride", "formula": "H2In", "spin": "doublet", "⟨S²⟩_in_ωB97M-V": 0.753, "starts_relaxed": {"by the learned potential": 8, "by DFT, until clearly higher": 3}, "in_PBE0-D3(BJ)": {"bonds_to_the_centre": [{"ligand": "H", "count": 2, "distances_Å": {"In–H": 1.758}, "bond_order": 0.94, "relaxed_force_constant_N_per_m": 160, "ligand's_intrinsic_charge_e": -0.17}], "angles_degrees": {"H–In–H": [121]}, "centre's_charge_e": {"intrinsic": 0.35, "Bader": 0.72}, "centre's_intrinsic_spin_population": 0.8, "dipole_moment_D": 0.42, "highest_filled_level_eV": -5.42, "orbital_gap_eV": 2.86, "zero_point_energy_kJ_per_mol": 23.4, "entropy_at_298_K_J_per_mol_K": 234, "strongest_harmonic_infrared_bands_[cm⁻¹,km/mol]": [[605, 144], [1625, 130], [1686, 473]], "atoms_Å": "In 0.000 0.000 0.000; H 0.752 0.451 -1.524; H 0.871 -0.969 1.181"}}, {"species": "SMe", "name": "methanethiyl radical", "formula": "CH3S", "smiles": "C[S]", "spin": "doublet", "⟨S²⟩_in_ωB97M-V": 0.753}], "run_times": ["search over shapes, conformers and spins, with the learned potential OrbMol-v2, 3 runs (3 to 8 atoms): 9 to 31 s each on 4 vCPUs (AMD EPYC, Intel Xeon).", "PBE0-D3(BJ) relaxations and vibrations, in the DFT code, 3 runs (3 to 8 atoms): 32 to 130 s each on 4 vCPUs (AMD EPYC).", "single points in four functionals, with PBE0's charges and bond orders, in the DFT code, 3 runs (3 to 8 atoms): 19 to 43 s each on 4 vCPUs (AMD EPYC).", "PBE0 single points without and with spin–orbit coupling, in the DFT code, 3 runs (3 to 8 atoms): 6 to 11 s each on 4 vCPUs (AMD EPYC).", "CCSD(T) in a triple-zeta basis, and MP2 in a quadruple-zeta one, in the DFT code (8 atoms): 27 s on 8 vCPUs (AMD EPYC).", "CCSD(T) in a triple-zeta basis, and MP2 in a quadruple-zeta one, in the DFT code, 2 runs (3 to 5 atoms): 15 to 17 s each on 4 vCPUs (AMD EPYC).", "PBE0-D3(BJ) single points of the two unrelaxed fragments, in the DFT code (3 atoms): 6 s on 4 vCPUs (AMD EPYC)."]}